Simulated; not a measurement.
{"formula": "SnVO2", "space_group": "C2/m", "property": "lattice thermal conductivity", "of": {"temperature_K": 600}, "method": {"name": "the phonons' Boltzmann equation with three-phonon, four-phonon and isotope scattering but none by electrons or spins, and wave-like tunnelling between branches, on forces from r²SCAN+U", "program": "The DFT code, phono3py 4.13 and FourPhonon 1.3, with our own scripts for the force constants", "known_error": "Our test against measurement left out runs that failed such a check."}, "notes": ["Those differ slightly, which adds to the error of any difference between the runs, and can by itself fail a check.", "The crystal is taken as perfectly ordered, and any mixing of its elements on one kind of site, as in a solid solution, would usually lower the conductivity, and greatly if their masses differ widely.", "The supercells' electrons are smeared by 0.2 eV, which weakens any anomaly that comes from the Fermi surface.", "Wavevectors q are in the reciprocal axes of the conventional cell.", "The values leave out spin–orbit coupling.", "The remaining notes are on the crystal's structure and ground state.", "r²SCAN+U can choose the wrong magnetic order, or give one to a crystal that really has none.", "With a U, an order of the d orbitals can distort a crystal far more than it really does."], "caution": "Some of these results are doubtful; see the notes after them.", "structure": {"cell": {"a": 5.449, "b": 3.032, "c": 6.816, "beta": 104.53}, "sites": [["Sn", "2a", 0, 0, 0], ["V", "2d", 0, 0.5, 0.5], ["O", "4i", 0.1125, 0, 0.347]], "relaxed_in": "r²SCAN+U (U = 1 eV on V)", "starting_structure": "a calculated one from the Alexandria database"}, "values": {"conductivity_W_per_m_K": null}, "ground_state": {"method": "r²SCAN+U", "program": "dft", "energy_above_hull_meV_per_atom": 111, "magnetic_order": "antiferromagnetic", "kind_of_order_is_decided_in_this_method": false}, "notes_on_the_results": {"notes": ["The conductivity isn't settled, since the fitted force constants miss the harmonic forces by 7.5%, where the limit is 5%. That is a failure of the fit, which in a magnet or a metal can come of the electrons changing their state as the atoms move.", "The fitted force constants miss the cubic forces by 30.7%, where the limit is 25%. That is a failure of the fit, which in a magnet or a metal can come of the electrons changing their state as the atoms move. Its phonons' widths are on average 13.9% of their frequencies, where we trust this perturbation theory only up to 8%. Without four-phonon scattering, whose calculated rates are unsure once they are so high, the mean width would be 8.0%. The solution itself came to 3.07 W/(m K), as a mean over directions. That and the figures below may be far off, and count as no values. In our tests, crystals that were too anharmonic mostly came out at 0.4 to 0.9 times their measured conductivities, but CuI at 4 times. The force constants were fitted to the forces in 140 randomly displaced supercells, without the long-range forces of Born charges, which need a gap.", "By direction, the solution came to 3.42 W/(m K) along a, 3.60 along b and 2.34 along c, and its principal values are 2.17, 3.44 and 3.60. The lowest lies 7° from the normal to a and b.", "The forces are those of the antiferromagnetic state that was calculated, at 0 K. Heat that the spins carry is left out, and so is their scattering of phonons. That scattering would lower the lattice's part, above all where the spins are disordered. In r²SCAN+U the crystal has no gap, or one of under 0.1 eV. Heat that electrons carry, which is most of a good metal's, is left out, and so is their scattering of phonons. In our test, InAs, InSb and black phosphorus, whose calculated gaps are under 0.1 eV, came within 13% of their measured conductivities. Cu, TiC and θ-TaN came within 15% of the lattice's part in published calculations that have that scattering, but W was 4 times as high. Al was about 2 to 3.5 times as high as published even without it. TiN, HfN, TaC and NbC, which were checked for their high values, were 4 to 9 times as high as published lattice parts.", "The heat capacity is 2.90 MJ/(m³ K). In displacements as large as classical thermal motion's, the cubic forces are 28% of the harmonic ones. The strongest bonds set that figure, which says little of a loosely held atom. Over all the modes, most of which carry little heat, the phonons' widths are on average 13.9% of their frequencies, and would be 8.0% without four-phonon scattering. Four-phonon collisions make 23% of the scattering of those that carry the heat.", "Half of the heat is carried by phonons below 84 cm⁻¹, and nine tenths below 281, in a spectrum that reaches 552. Half is carried by free paths of over 4.2 nm, in modes that hold 2.8% of the heat capacity. Half is carried by phonons that are faster than 3.4 km/s, and half by those that live longer than 1.1 ps. These medians follow whichever modes still carry the heat, so more scattering can raise them.", "By frequency, in steps of 50 cm⁻¹ from zero, the shares of the heat are 31, 26, 14, 7, 10, 3, 2 and 3%, with 4% above 400. By branch, counted from the lowest at each wavevector, the first 6 carry 16, 23, 20, 11, 12 and 9%, and the other 6 together 9%.", "These are the 8 modes with the largest shares of the heat on this mesh of 3,762 wavevectors, each with its number of equivalent wavevectors, its frequency, speed and lifetime, and their joint share: branch 2 at q = (0, 0, 1/9), ×2, 13 cm⁻¹, 2.2 km/s, 110 ps, 1.5%; branch 3 at q = (0, 1/19, 1/9), ×4, 45 cm⁻¹, 5.8 km/s, 9.2 ps, 1.5%; branch 1 at q = (1/11, 0, 0), ×2, 15 cm⁻¹, 4.2 km/s, 30 ps, 1.5%; branch 3 at q = (0, 0, 1/9), ×2, 41 cm⁻¹, 7.1 km/s, 10 ps, 1.4%; branch 3 at q = (1/11, 0, −1/9), ×2, 37 cm⁻¹, 5.0 km/s, 18 ps, 1.2%; branch 3 at q = (1/11, 0, 0), ×2, 32 cm⁻¹, 5.4 km/s, 14 ps, 1.1%; branch 3 at q = (1/11, 1/19, 0), ×4, 40 cm⁻¹, 4.2 km/s, 11 ps, 1.0%; branch 3 at q = (0, 1/19, 0), ×2, 33 cm⁻¹, 5.0 km/s, 13 ps, 1.0%. The modes nearest Γ also stand for the longer waves that the mesh misses, so their shares, and those of the lowest frequencies, depend on the mesh. The four-phonon rates are sampled at random, so the lifetime and share of a mode that is scattered mostly that way can be far off.", "It would be 36% higher without four-phonon scattering, the same with one isotope of each element, and 2% lower by relaxation times, which treat every collision as resisting the flow. Tunnelling between modes gives 13% of it, or 0.39 W/(m K), which is left out of the shares of the heat above. Our own correction for the longest sound waves, which phono3py's mesh samples poorly, gives 7% of the conductivity. In grains of 100 nm, whose walls scatter every phonon, it is 2.69 W/(m K), or 88% as much. Of the heat in those grains, tunnelling aside, half is carried below 99 cm⁻¹ and nine tenths below 317, and the lowest three branches carry 53%. With the bulk crystal's tunnelling, the conductivity within such a grain is 3.06 W/(m K) along a, 3.32 along b and 1.83 along c. Tunnelling isn't calculated again for the mean values without four-phonon scattering, with one isotope of each element and in grains, but is held at 0.39 W/(m K).", "By the fitted force constants, the lowest optical mode at Γ is 61 cm⁻¹, moving the atoms mostly along a, with 41% of its kinetic energy on Sn, 38% on V and 21% on O; and the lowest mode of the waves that double the cell, at q = (0, 0, 1/2), is 38 cm⁻¹, moving the atoms mostly along a, with 100% of its kinetic energy on Sn. Under 40 cm⁻¹ the fit can be off by tens of cm⁻¹, and can hide a weak instability.", "At 600 K its phonons are strongly damped. Heat then also shifts their frequencies, which is left out, and can change the value by a third or more.", "A separate calculation of its harmonic spectrum, by frozen waves, found no imaginary mode at its own wavevectors.", "The remaining notes are on the crystal's structure and ground state.", "The crystal's relaxation began in space group R-3m with 4 atoms in the primitive cell, and didn't keep that symmetry.", "The magnetic order is undecided, since the lowest states are too close to rank with confidence.", "The crystal comes out as a metal with its U, which suits insulators: a U favours moments, and an order of charges or orbitals that would open a gap can be missed."]}, "run_times": {"this_property": ["Drawing of randomly displaced supercells: 1 s on 4 vCPUs (Intel Xeon).", "r²SCAN+U single point, 143 runs (spin-polarised): from 46 s (24 atoms, 48 k-points) to 29 min (40 atoms, 100 k-points) on 16 vCPUs, summing to 16 h.", "r²SCAN+U single point, with its SCF unconverged (40 atoms, 96 k-points, spin-polarised): 30 min on 16 vCPUs (AMD EPYC).", "r²SCAN+U single point (40 atoms, 96 k-points, spin-polarised): 44 min on 32 vCPUs (Intel Xeon).", "phono3py and FourPhonon, phonon Boltzmann transport with three-phonon scattering and randomly sampled four-phonon processes, after a fit of force constants to given forces (4 atoms, 3,762 three-phonon q-points): 6.7 min on 16 vCPUs (AMD EPYC).", "Together these used 291 vCPU-hours."]}}